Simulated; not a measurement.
{"formula": "NaB3H8", "space_group": "Pmn2_1", "property": "relaxed structure and formation energy", "method": {"name": "r²SCAN+rVV10", "program": "dft", "known_error": "On layered crystals in our tests, it missed measured formation enthalpies by 0.08 eV per atom and volumes by 1.9% on average. Its competing phases and elements may have used one too. Put on one zero, their energies agreed within 0.13 meV per atom in nine of ten, but about one magnetic run in fifty ended in another state."}, "notes": ["The hull is built from a list of measured and predicted phases of these elements, in the same method. Most of those were relaxed by a learned potential and then loosely by DFT, which in a few left the potential's cell as it was.", "The formation energy leaves out zero-point energy, which matters with so much hydrogen.", "A label such as B1 counts that element's sites, in the structure's order.", "The formation energy is relative to bcc Na, α-rhombohedral B and H₂ molecules.", "The gap in r²SCAN+rVV10 is typically 20 to 30% too narrow, by our tests."], "caution": "Some of these results are doubtful; see the notes after them.", "structure": {"cell": {"a": 7.587, "b": 5.768, "c": 4.394}, "sites": [["Na", "2a", 0, 0.0698, 0], ["B", "2a", 0, 0.496, 0.3828], ["B", "4b", 0.117, 0.7478, 0.5036], ["H", "2a", 0, 0.3206, 0.5338], ["H", "2a", 0, 0.4669, 0.1116], ["H", "4b", 0.1747, 0.7689, 0.7575], ["H", "4b", 0.1806, 0.5525, 0.4315], ["H", "4b", 0.1845, 0.8719, 0.3156]], "relaxed_in": "r²SCAN+rVV10", "before_relaxation": {"source": "a measured one from the Crystallography Open Database", "space_group": "Pmn2_1", "cell": {"a": 7.85, "b": 5.811, "c": 4.575}, "sites": [["Na", "2a", 0, 0.0692, 0], ["B", "2a", 0, 0.4962, 0.3984], ["B", "4b", 0.1145, 0.7481, 0.5086], ["H", "2a", 0, 0.341, 0.5408], ["H", "2a", 0, 0.463, 0.1708], ["H", "4b", 0.162, 0.774, 0.7268], ["H", "4b", 0.1692, 0.5665, 0.4418], ["H", "4b", 0.169, 0.86, 0.3388]]}}, "values": {"formation_energy_eV_per_atom": -0.214, "energy_above_hull_meV_per_atom": 56, "cohesive_energy_eV_per_atom": 3.44, "band_gap_eV": 6.12, "gap_is_direct": false, "least_direct_gap_eV": 6.13, "density_g_per_cm3": 1.1, "volume_Å3_per_atom": 8.01, "magnetic_order": "none", "dimensions_of_bonding": 3, "is_polar": true, "nearest_neighbours_Å": {"B–H": 1.2, "Na–H": 2.28}, "neighbours": {"Na": "9 H at 2.28 to 2.76 Å", "B1": "4 H (1 at 1.20, 1 at 1.21 and 2 at 1.42 Å) and 2 B at 1.78 Å (B–B–B 60°)", "B2": "3 H (1 at 1.20, 1 at 1.21 and 1 at 1.27 Å) and 2 B at 1.78 Å (B–B–B 60°)", "H1 and H5": "1 B at 1.21 Å and 2 Na at 2.28 to 2.76 Å", "H2 and H3": "1 B at 1.20 Å and 1 Na at 2.34 to 2.43 Å", "H4": "2 B at 1.27 and 1.42 Å (83° apart)"}, "shortest_distances_of_other_pairs_Å": {"Na–B": 2.98}, "lowest_mixture_of_other_formulas": [{"formula": "Na2B12H12", "space_group": "P2_1/c", "share_of_atoms": 0.433, "formation_energy_eV_per_atom": -0.35, "structure_is_from": "the Materials Project"}, {"formula": "NaBH4", "space_group": "P4_2/nmc", "share_of_atoms": 0.3, "formation_energy_eV_per_atom": -0.389, "structure_is_from": "the Materials Project"}, {"formula": "H2", "space_group": "I4/mmm", "share_of_atoms": 0.267, "formation_energy_eV_per_atom": -0.004, "structure_is_from": "the Materials Project"}], "energy_above_that_mixture_meV_per_atom": 56}, "measured": ["Measured at 173 K: a = 7.850 Å, b = 5.811 Å and c = 4.575 Å (Dunbar et al., Inorganic Chemistry, 2013; COD 4337144). The relaxed volume is 7.9% smaller. In the measured cell, the relaxed fractional coordinates put every atom but H within 0.05 Å of its measured place, and every H within 0.25 Å. A measured place of H is often rough, above all where it was found with X-rays, which hardly see H and put it too near the atom that it is bonded to.", "Measured: volume 8.70 Å³/atom (173 K, diffraction)."], "notes_on_the_results": {"notes": ["DFT reaches this structure both by itself and after a learned potential has taken the relaxation's first steps. No distortion of lower symmetry was looked for, except any that an order of spins or orbitals brings, so the crystal may be unstable against one.", "Its volume ends 8% smaller than in the measured structure from which it began, which is beyond the usual error.", "Through its 9 H, Na shares an edge with 1 B, and corners with 6 Na and 7 B. Through its 4 H, B1 shares an edge with 1 Na, and corners with 1 Na and 2 B (B–H–B 83°). Through its 3 H, B2 shares corners with 3 Na and 1 B (B–H–B 83°).", "Another structure of this formula, one built by analogy with a form of KB₃H₈, in space group P2_1/m, lies 1 meV per atom above the crystal, which counts as a tie, and has nearly the same volume.", "No moments survive from a start with parallel spins.", "The band gap is indirect, from Γ to a point near k = (0, 0.2, 0). At their nearest, the two edges' k-points lie 0.22 Å⁻¹ apart. The least direct gap lies at Γ. Here k is in the reciprocal axes of the conventional cell."]}, "run_times": {"relaxation_and_ground_state": ["r²SCAN+rVV10 single point, 2 runs (24 atoms, 54 k-points, spin-polarised): 21 s each on 4 vCPUs (AMD EPYC).", "r²SCAN+rVV10 relaxation, 4 runs (24 atoms): from 8 s (36 k-points, 8 steps) to 13 s (54 k-points, 12 steps) on 16 vCPUs (AMD EPYC), summing to 41 s.", "r²SCAN+rVV10 single point with band energies, 2 runs (24 atoms, 48 k-points): 7 s (bands at 25 k-points) and 8 s (bands at 87 k-points) on 16 vCPUs (AMD EPYC).", "Together these used 18 vCPU-minutes."]}}